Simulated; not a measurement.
{"formula": "SrCa2Au2", "space_group": "Cmc2_1", "property": "electric field gradients and quadrupole couplings", "method": {"name": "r²SCAN", "program": "dft", "known_error": "These runs use's own PAW data, which differ from the ground state's."}, "notes": ["The gradients are for atoms at rest. Vzz is the tensor's principal value of largest size. A coupling is the size of eQVzz/h, for the isotope's tabulated quadrupole moment Q (Stone, IAEA, INDC(NDS)-0833, 2021). A site's number counts its element's sites in the structure's order.", "Spin–orbit coupling is left out, which can move the gradients at and beside Au. In our tests it moved some heavy elements' by next to nothing, and Bi's in Bi₂Se₃ by over half."], "caution": "Some of these results are doubtful; see the notes after them.", "values": {"sites": {"Sr": {"Vzz_1e21_V_per_m2": 4.69, "asymmetry": 0.62, "isotope": "87Sr", "quadrupole_coupling_size_MHz": 34.6, "highest_NQR_line_MHz": 5.58}, "Ca1": {"Vzz_1e21_V_per_m2": 1.1, "asymmetry": 0.36, "isotope": "43Ca", "quadrupole_coupling_size_MHz": 1.08, "highest_NQR_line_MHz": 0.229}, "Ca2": {"Vzz_1e21_V_per_m2": 0.37, "asymmetry": 0.81, "isotope": "43Ca", "quadrupole_coupling_size_MHz": 0.361, "highest_NQR_line_MHz": 0.072}, "Au1": {"Vzz_1e21_V_per_m2": -5.81, "asymmetry": 0.98, "isotope": "197Au", "quadrupole_coupling_size_MHz": 76.9, "highest_NQR_line_MHz": 44.2}, "Au2": {"Vzz_1e21_V_per_m2": -7.19, "asymmetry": 0.32, "Vzz_axis": "at 66° to its shortest bond (to Ca)", "isotope": "197Au", "quadrupole_coupling_size_MHz": 95.1, "highest_NQR_line_MHz": 48.3}}}, "structure": {"cell": {"a": 4.251, "b": 14.524, "c": 9.858}, "sites": [["Sr", "4a", 0, 0.1053, 0], ["Ca", "4a", 0, 0.1768, 0.3673], ["Ca", "4a", 0, 0.3922, 0.1534], ["Au", "4a", 0, 0.2548, 0.6639], ["Au", "4a", 0, 0.4653, 0.8666]], "relaxed_in": "r²SCAN", "starting_structure": "a calculated one from the Alexandria database"}, "ground_state": {"method": "r²SCAN", "program": "dft", "energy_above_hull_meV_per_atom": 58, "magnetic_order": "none"}, "notes_on_the_results": {"notes": ["By Löwdin's projections in the DFT code, Au1's d orbitals hold 9.70 electrons, and dxy + dx²−y² − (dxz + dyz)/2 − dz² is 0.00, with z along the axis of Vzz; Au2's d orbitals hold 9.70 electrons, and dxy + dx²−y² − (dxz + dyz)/2 − dz² is −0.01, with z along the axis of Vzz. These counts move charge from anions to cations, so they compare only between sites with like neighbours, and to about 0.03 electron. A positive imbalance makes Vzz more positive, but uneven p orbitals, which aren't counted, often outweigh it.", "The gradient at Au1 and Au2 is less sure than the known error says. Those of linear gold(I) were 11 to 38% too small, and those of square-planar gold(III) up to 1.9 mm/s off, most of all where the measured one is near zero.", "At Sr, Ca1 and Ca2, a coarser mesh of k-points may change the gradient by up to a quarter, or by 0.04 × 10²¹ V/m² where it is small.", "Where the asymmetry is near 1, Vzz's sign and axis say little."]}, "run_times": {"this_property": ["r²SCAN single point with electric field gradients (10 atoms, 1,500 k-points): 2.1 min on 16 vCPUs (Intel Xeon).", "r²SCAN single point with electric field gradients on a coarser k-mesh as a check (10 atoms, 600 k-points): 3.2 min on 4 vCPUs (Intel Xeon).", "r²SCAN single point (10 atoms, 288 k-points): 92 s on 4 vCPUs (Intel Xeon).", "Together these used 52 vCPU-minutes."]}}